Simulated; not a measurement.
{"formula": "RbIrSe2", "space_group": "P-3m1", "property": "effective masses", "method": {"name": "r²SCAN+rVV10 without spin–orbit coupling or phonons, as the bare bands' conductivity masses, averaged over each edge's carriers at 300 K", "program": "The DFT code and BoltzTraP2 26.3.1", "known_error": "In our tests against HSE06 with spin–orbit coupling, r²SCAN's mean masses were 8% off for the electrons of 12 semiconductors and 13% off for the holes of nine, which were mostly too light."}, "notes": ["A carrier's mass is the harmonic mean over directions.", "The distance to the next band is the least at one k-point, among the states within 0.1 eV of the edge.", "Spin–orbit coupling on its heavy atoms can change the masses markedly.", "Coordinates of k are in the reciprocal axes of the conventional cell.", "The remaining notes are on the crystal's structure and ground state.", "The gap in r²SCAN+rVV10 is typically 20 to 30% too narrow, by our tests."], "values": {"electron_mass_mₑ": 0.39, "electron_masses_by_direction_mₑ": {"in the ab plane": 0.33, "along c": 0.61}, "electron_density_of_states_mass_mₑ": 1.4, "effective_density_of_conduction_states_at_300_K_per_cm3": 4.1e+19, "conduction_bottom_at": "near k = (0.26, 0, 0.38)", "distance_to_the_next_conduction_band_eV": 1.16, "hole_mass_mₑ": 0.97, "hole_masses_by_direction_mₑ": {"in the ab plane": 0.83, "along c": 1.5}, "hole_density_of_states_mass_mₑ": 4.3, "effective_density_of_valence_states_at_300_K_per_cm3": 2.2e+20, "valence_top_at": "near k = (0.16, 0, 0.43)", "distance_to_the_next_valence_band_eV": 0.38}, "structure": {"cell": {"a": 3.856, "c": 7.46}, "sites": [["Rb", "1a", 0, 0, 0], ["Ir", "1b", 0, 0, 0.5], ["Se", "2d", "1/3", "2/3", 0.3392]], "relaxed_in": "r²SCAN+rVV10", "starting_structure": "a calculated one from the Alexandria database"}, "ground_state": {"method": "r²SCAN+rVV10", "program": "dft", "energy_above_hull_meV_per_atom": 0, "magnetic_order": "none"}, "run_times": {"this_property": ["r²SCAN+rVV10 single point with band energies, 7 runs (4 atoms, 108 k-points): from 6 s (bands at 2 k-points) to 16 s (bands at 261 k-points) on 4 vCPUs (Intel Xeon), summing to 83 s.", "BoltzTraP2, band interpolation and Boltzmann transport (4 atoms, 4 bands, 676 irreducible k-points): 55 s on 4 vCPUs (AMD EPYC).", "Together these used 9.2 vCPU-minutes."]}}